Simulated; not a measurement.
{"compound": "Ga(C14H26N3)(Et)2", "formula": "C18H36GaN3", "g_per_mol": 364.2, "ligands_with_charges_guessed_from_their_bond_lengths": {"C14H26N3": "CC(C)(C)NCc1ccc(CNC(C)(C)C)[n-]1, bound by 2 N in the start", "Et": "C[CH2-], bound by 1 C in the start"}, "crystal": "This packing is hypothetical. The start is the measured structure of Al(C14H26N3)(Et)2 (at 295 K, Huang et al., 2011, doi:10.1039/c1dt10442j; COD 7016223), with its Al replaced by Ga. A real crystal of the compound, if there is one, may pack or join in another way, which would probably make it less volatile. As it's used here, it's in P2_1/c and is made of molecules, with 4 C18H36GaN3 in a primitive cell.", "method": "Plane-wave PAW DFT in VASP 6.6.1, at 520 eV, without spin–orbit coupling. rev-vdW-DF2 relaxed the crystal, with its cell and in its starting symmetry unless a mode at Γ proved clearly unstable, and the free molecule. r²SCAN-D4, r²SCAN+rVV10 and, in all but the dearest crystals, PBE0-D4 are single points on those structures. The compound is taken to stay this crystal and to evaporate whole: melting, other crystal forms, the loss of a ligand and decomposition weren't calculated, so a value doesn't show that it can be sublimed. Each molecule is in a cube that keeps it over 9 Å from its images, with a dipole correction. The crystal's k-mesh is 2×2×1 for its energies, in a primitive cell of 10.3×10.7×17.7 Å, and repeats over at least 10.5 Å for its relaxation. PBE0's exact exchange is cut off at 7 Å in both phases. No larger or smaller molecule was tried in the vapour. Its vibrations weren't calculated, so it has no vapour pressure, and the crystal's stability is untested.", "known_errors": ["In a check against measurements, rev-vdW-DF2 met our marks for enthalpies and temperatures, but missed our mark for changes between like compounds. They're mostly halides, carbonyls, cyclopentadienyls and β-diketonates, with no amide or alkoxide. Some vibrations, single points and gases' shapes were redone after its first scores.", "On 69 measured crystals the enthalpy's mean error was 13% in rev-vdW-DF2, 13% in r²SCAN-D4, 19% in r²SCAN+rVV10 and 11% in PBE0-D4, with biases of +8%, +3%, +17% and +3%. Part of that is the measurements', as two of one compound differ by 13% on average, in the 39 that have several. In rev-vdW-DF2 the change between 92 like pairs was off by 14 kJ/mol (81% of its mean size), with the right sign in 40 of the 53 changes of 10 kJ/mol or more.", "On 29, the kelvins at which a measured pressure is reached were off by 8%, 12%, 8% and 12%, in that order of methods, and the pressures by a mean 1.0, 1.6, 1.0 and 1.7 powers of ten. For the 16 metal-organics, hypothetical packings included, log10 of the calculated pressure over the measured one averaged +1.2, +1.9, +0.1 and +2.4, and 9 M(acac)3's entropies of sublimation were 12 to 20% too high, which r²SCAN+rVV10's high enthalpies offset.", "Hypothetical packings were off by 24% in 25 enthalpies and 15% in 6 temperatures, in rev-vdW-DF2. The worst temperature, ZrBr4's, was off by -44%.", "A second DFT program, our DFT code, repeated 44 early crystals' static energies on the same structures. It differed by a mean 1.5% in r²SCAN+rVV10, but was always lower in rev-vdW-DF2: by 4 to 7% for compounds with carbon, and by up to 18% for halides.", "In small crystals, 680 eV (six tested) or finer grids (five) moved the static energies by 0.6% at most. Another 3 Å on the least vacuum and the mesh's least repeat (eleven) moved them by up to 0.3%, or 2% in SbI3. A larger cell for the vibrations moved six crystals' entropies by up to 1.6%, and their lowest optical modes by up to 7%, but in 39 whose first cell had forces of over 0.04 eV/Å it moved the entropy by up to 6%, and in 17 of those a low mode by 10 to 58%. ", "For a random 30 early molecules of over 35 atoms, a longer search of the gas's shapes, from another seed, gained at most 0.6 kJ/mol (0.3% of the static energy). "], "spin": {"net_unpaired_electrons": "0", "about": "No other spin of the crystal's own molecule was calculated."}, "sublimation": [{"change": "Ga(C14H26N3)(Et)2, crystal → Ga(C14H26N3)(Et)2, gas", "static_energy_kJ_per_mol": {"rev-vdW-DF2": 150.7, "r²SCAN-D4": 140.1, "r²SCAN+rVV10": 157.7, "PBE0-D4": 132.3, "range": "25.4 kJ/mol, 17% of their mean size"}, "enthalpy_at_298_K_kJ_per_mol_guessed_as_2RT_less": {"rev-vdW-DF2": 145.7, "r²SCAN-D4": 135.1, "r²SCAN+rVV10": 152.7, "PBE0-D4": 127.4, "range": "25.3 kJ/mol, 18% of their mean size"}}], "parts_of_the_first_static_energy_kJ_per_mol": {"parting_the_rigid_molecules_in_rev-vdW-DF2": 162.5, "their_relaxing_in_the_gas_in_rev-vdW-DF2": -11.9, "the_D4_term_of_r²SCAN-D4": 84.6, "the_D4_term_of_PBE0-D4": 134.0}, "in_rev-vdW-DF2": {"mean_bonds_Å": {"relaxed_crystal": {"Ga–N": 2.093, "Ga–C": 1.987}, "gas": {"Ga–N": 2.235, "Ga–C": 1.989}}, "crystal": {"density_g_per_cm3": 1.273, "short_contacts_between_molecules_Å": {"C···H": 2.48, "H···H": 2.12, "C···C": 3.6, "Ga···C": 4.31}, "space_group": "P2_1/c", "hall_symbol": "-P 2ybc", "cell_Å_and_degrees": [10.341, 17.697, 10.67, 90.0, 103.242, 90.0], "fractional_sites": "Ga 0.7513 0.4951 0.7481; N 0.6401 0.3906 0.9260; N 0.5571 0.4933 0.7093; N 0.7027 0.5806 0.5907; C 0.3469 0.4881 0.7341; C 0.3592 0.5531 0.6584; C 0.4704 0.4525 0.7629; C 0.4907 0.5544 0.6466; C 0.5139 0.3798 0.8307; C 0.7331 0.2625 0.9193; C 0.5947 0.2914 0.0783; C 0.8191 0.3505 0.1019; C 0.8315 0.6953 0.6848; C 0.7594 0.6816 0.4461; C 0.9322 0.5946 0.5723; C 0.9775 0.3924 0.7555; C 0.7228 0.5992 0.9555; C 0.6942 0.3238 0.0051; C 0.5678 0.6112 0.5890; C 0.8047 0.6385 0.5735; C 0.8389 0.4116 0.6748; C 0.8244 0.5480 0.9135; H 0.2580 0.4689 0.7632; H 0.2830 0.5948 0.6209; H 0.6269 0.4333 0.9875; H 0.4318 0.3583 0.8719; H 0.5310 0.3367 0.7609; H 0.7973 0.2861 0.8596; H 0.6458 0.2364 0.8552; H 0.7880 0.2172 0.9800; H 0.5704 0.3338 0.1452; H 0.6366 0.2412 0.1342; H 0.5020 0.2739 0.0113; H 0.8937 0.3709 0.0509; H 0.8627 0.3038 0.1662; H 0.7954 0.3969 0.1620; H 0.7454 0.7320 0.6843; H 0.9137 0.7325 0.6741; H 0.8603 0.6670 0.7786; H 0.6683 0.7144 0.4436; H 0.7408 0.6428 0.3635; H 0.8374 0.7220 0.4354; H 0.9706 0.5655 0.6647; H 0.9145 0.5522 0.4944; H 0.0096 0.6337 0.5559; H 0.9743 0.3737 0.8534; H 0.0265 0.3472 0.7117; H 0.0441 0.4420 0.7677; H 0.6336 0.5671 0.9642; H 0.6877 0.6448 0.8854; H 0.7634 0.6266 0.0495; H 0.5804 0.6639 0.6460; H 0.5146 0.6260 0.4899; H 0.7728 0.3618 0.6657; H 0.8442 0.4269 0.5759; H 0.8582 0.5034 0.9857; H 0.9146 0.5799 0.9081; H 0.6912 0.5440 0.5130"}, "gas": {"Ga(C14H26N3)(Et)2": {"search": "The learned potential OrbMol-v2 relaxed 48 shaken starts, with any groups turned, and no other isomer tried. DFT relaxed the shape that it has in the crystal's start, and the potential's lowest. The second ended lower, by 1.8 kJ/mol.", "ligand_atoms_at_bonding_distance": "Ga has 2 C and 2 N", "dipole_D": 2.45, "structure_Å": "Ga -0.476 0.033 -0.392; N 1.352 1.508 -1.333; N 1.019 -0.070 0.839; N -1.173 -1.521 1.481; C 3.080 0.145 1.717; C 2.250 -0.512 2.670; C 2.287 0.393 0.601; C 0.988 -0.618 2.094; C 2.593 0.937 -0.756; C 2.449 3.223 -2.793; C 0.063 2.541 -3.118; C 1.898 0.941 -3.691; C -3.331 -0.843 2.512; C -2.535 -3.217 2.723; C -3.248 -2.321 0.497; C 0.697 -2.344 -1.697; C -1.337 2.388 1.171; C 1.459 2.048 -2.725; C -0.326 -1.093 2.621; C -2.559 -1.972 1.820; C -0.493 -1.382 -1.790; C -1.731 1.535 -0.041; H 4.134 0.389 1.826; H 2.536 -0.849 3.664; H 1.072 2.292 -0.728; H 3.420 1.670 -0.693; H 2.927 0.133 -1.435; H 2.149 4.027 -2.100; H 2.474 3.646 -3.810; H 3.472 2.910 -2.538; H -0.661 1.713 -3.116; H 0.084 2.984 -4.125; H -0.294 3.313 -2.417; H 2.942 0.637 -3.526; H 1.822 1.309 -4.726; H 1.256 0.054 -3.593; H -2.947 -0.637 3.522; H -4.388 -1.132 2.614; H -3.283 0.085 1.925; H -2.066 -3.007 3.696; H -1.979 -4.039 2.240; H -3.559 -3.571 2.917; H -3.315 -1.439 -0.156; H -2.693 -3.107 -0.041; H -4.265 -2.696 0.684; H 0.755 -2.835 -0.710; H 0.652 -3.144 -2.457; H 1.657 -1.819 -1.830; H -0.320 2.805 1.068; H -1.329 1.796 2.100; H -2.023 3.238 1.328; H -0.862 -0.275 3.135; H -0.169 -1.894 3.369; H -1.441 -1.938 -1.714; H -0.517 -0.895 -2.779; H -1.791 2.161 -0.946; H -2.744 1.119 0.095; H -0.697 -2.317 1.036"}}}, "notes_on_the_results": {"doubts": ["In the gas Ga–N is over 6% from the crystal's length, so the molecule's own bonding changes as it leaves."]}, "run_times": ["r²SCAN single point on a molecule, to choose its spin, in VASP (58 atoms): 82 s on 16 vCPUs (AMD EPYC).", "rev-vdW-DF2 relaxation of a crystal and its cell in VASP (232 atoms): 915 s on 32 vCPUs (AMD EPYC).", "single points on a crystal, up to r²SCAN+rVV10, in VASP (232 atoms): 820 s on 32 vCPUs (AMD EPYC).", "single points on a crystal, up to PBE0, in VASP (232 atoms): 5,741 s on 32 vCPUs (AMD EPYC).", "rev-vdW-DF2 single point on a molecule in its crystal's shape, in VASP (58 atoms): 217 s on 16 vCPUs (AMD EPYC).", "a search of a molecule's shapes, with the learned potential OrbMol-v2 (58 atoms): 534 s on 8 vCPUs (AMD EPYC).", "rev-vdW-DF2 relaxation of a molecule in VASP, 2 runs (58 atoms): 836 to 1,343 s each on 16 vCPUs (AMD EPYC, Intel Xeon).", "single points on a molecule, up to r²SCAN+rVV10, in VASP (58 atoms): 772 s on 16 vCPUs (AMD EPYC).", "single points on a molecule, up to PBE0, in VASP (58 atoms): 1,318 s on 16 vCPUs (AMD EPYC)."]}